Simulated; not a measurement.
{"formula": "Na2Si2S5", "space_group": "Cmcm", "property": "band gap under pressure", "method": {"name": "r²SCAN, from cells of slightly less and more volume with the shape and atoms relaxed, at 0 K", "program": "dft", "known_error": "In our tests of r²SCAN on nine mostly stiff crystals without moments, the gap's dE/d ln V was on average 1.0 eV from the measured one and its dE/dP 7 meV per GPa, though a soft crystal's error per GPa can be many times that."}, "notes": ["The remaining notes are on the crystal's structure and ground state.", "The gap in r²SCAN is typically 20 to 30% too narrow, by our tests."], "caution": "Some of these results are doubtful; see the notes after them.", "values": {"gap_slope_with_pressure_meV_per_GPa": null, "gap_slope_with_log_volume_eV": null, "least_direct_gap_slope_with_log_volume_eV": 1.5, "hydrostatic_bulk_modulus_GPa": 20.9}, "structure": {"cell": {"a": 12.756, "b": 12.696, "c": 10.43}, "sites": [["Na", "8e", 0.1515, 0, 0], ["Na", "8g", 0.1616, 0.2554, 0.25], ["Si", "8f", 0, 0.2534, 0.5842], ["Si", "8g", 0.1352, 0.5519, 0.25], ["S", "4c", 0, 0.4526, 0.25], ["S", "4c", 0, 0.8453, 0.25], ["S", "8f", 0, 0.1593, 0.0768], ["S", "8g", 0.2331, 0.9599, 0.25], ["S", "16h", 0.1396, 0.3494, 0.5819]], "relaxed_in": "r²SCAN", "starting_structure": "a measured one from the Crystallography Open Database"}, "ground_state": {"method": "r²SCAN", "program": "dft", "energy_above_hull_meV_per_atom": 0, "band_gap_eV": 3.95, "magnetic_order": "none"}, "notes_on_the_results": {"notes": ["With 2% less and more volume (steps of 0.02 in ln V), and the shape and atoms relaxed, the pressure changes by +0.44 and −0.39 GPa, which is a bulk modulus of 20.9 GPa. Each 1% of volume changes a by 0.26%, b by 0.43% and c by 0.32%.", "The r²SCAN gap changes by −32 meV when squeezed and by +22 meV when stretched. Those make no single slope, as the top of the valence bands moves to another k-point when stretched. The squeezed side alone gives a dE/d ln V of 1.62 eV and the stretched side 1.12, and neither counts as a result.", "The least direct gap changes by −32 meV when squeezed and by +28 meV when stretched, so its dE/d ln V is 1.50 eV and its dE/dP is −71.8 meV per GPa."]}, "run_times": {"this_property": ["r²SCAN relaxation in a fixed cell, 6 runs (36 atoms, 54 k-points): from 24 s (3 steps) to 47 s (5 steps) on 16 vCPUs, summing to 3.5 min.", "r²SCAN single point with band energies, 3 runs (36 atoms, 16 k-points, bands at 14 k-points): 12 to 15 s each on 16 vCPUs (AMD EPYC), summing to 40 s.", "Together these used 67 vCPU-minutes."]}}